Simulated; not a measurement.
{"formula": "K2CaPbSb2", "space_group": "Ibam", "property": "Mössbauer parameters", "of": {"nucleus": "121Sb"}, "method": {"name": "r²SCAN+rVV10", "program": "dft", "known_error": "In our tests its isomer shifts missed 16 measured ones by 0.5 mm/s on average, and its quadrupole couplings missed 83 measured ones of various elements, three of them Sb's, by 10% in the median."}, "notes": ["The parameters are for atoms at rest. Velocities are for the γ ray of 37.13 keV. The coupling is eQVzz, for the ground level's tabulated quadrupole moment Q of −543 mb (Stone, IAEA, INDC(NDS)-0833, 2021).", "The isomer shift is against InSb, from the density at the nucleus by a straight line that is fitted to the measured shifts of 16 sites. In our tests that line put InSb itself at +0.47 mm/s, and not at zero. How well it ranks similar crystals hasn't been tested.", "Spin–orbit coupling is left out, which can move the gradients at and beside Pb and Sb. In our tests it moved some heavy elements' by next to nothing, and Bi's in Bi₂Se₃ by over half.", "Where the asymmetry is near 1, the signs and Vzz's axis say little.", "The remaining notes are on the crystal's structure and ground state.", "Without spin–orbit coupling, the gap in r²SCAN+rVV10 of a compound of Pb, Bi or Po can be far wider than the real one, as it is in PbTe and Bi₂Te₃."], "values": {"sites": {"Sb": {"isomer_shift_mm_per_s": 0.24, "quadrupole_coupling_mm_per_s": 8.05, "Vzz_1e21_V_per_m2": 18.4, "asymmetry": 0.98}}}, "structure": {"cell": {"a": 7.259, "b": 16.797, "c": 7.467}, "sites": [["K", "8j", 0.2254, 0.3211, 0], ["Ca", "4a", 0, 0, 0.25], ["Pb", "4b", 0.5, 0, 0.25], ["Sb", "8j", 0.2397, 0.1094, 0]], "relaxed_in": "r²SCAN+rVV10", "starting_structure": "a calculated one from the Alexandria database"}, "ground_state": {"method": "r²SCAN+rVV10", "program": "dft", "energy_above_hull_meV_per_atom": 45, "magnetic_order": "none"}, "notes_on_the_results": {"notes": ["At Sb the asymmetry is so near 1 that the quadrupole coupling and Vzz have no sign.", "By Löwdin's projections, Sb's valence shell holds 1.69 s and 4.13 p electrons, of which the p orbital along the axis of Vzz holds 1.21 electrons, and the two across it 1.46 each on average. These counts move charge from anions to cations, so they compare only between sites with like neighbours, and to about 0.03 electron. In our tests such counts followed large changes of a gradient, but not always those of about 10%. In a few test crystals an s electron was worth about −19 mm/s of shift, and a p electron +1."]}, "run_times": {"this_property": ["r²SCAN+rVV10 single point with electric field gradients (12 atoms, 75 k-points): 26 s on 4 vCPUs (Intel Xeon).", "r²SCAN+rVV10 single point (12 atoms, 75 k-points): 39 s on 4 vCPUs (Intel Xeon).", "Together these used 4.3 vCPU-minutes."]}}